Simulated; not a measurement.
{"film": "amorphous In–Ga–Zn oxide (In:Ga:Zn = 10:1:1)", "defect": "one H in an oxygen vacancy", "method": "Plane-wave PAW DFT in VASP 6.6.1, with the potentials In_d, Ga_d_GW, Zn, O and H, at 450 eV, in a periodic amorphous cell of about 72 metal atoms, made self-consistent at the one k-point (¼, ¼, ¼). Each run begins with a rough one in PBEsol, which in a charged cell gives a BRMIX warning, as it starts from neutral atoms. Every run is a single point at a structure that r²SCAN relaxed in our DFT code, in a cell that a learned potential had quenched. A defect's structure is a minimum from a search about one site. It needn't be the lowest there, nor its charge the stable one. The cell has one defect for about 100 O, and a uniform background cancels any charge. Its O are matched to the perfect film's by the least movement, which also names any vacant site, and a distance from the defect is from the nearest of that site and its H. r²SCAN and LAK are meta-GGAs, and HSE06 is a screened hybrid. A shift is a core electron's binding energy, as XPS sees it, less its element's mean in the perfect cell. An initial-state shift has no hole, and is that of the depth of r²SCAN's 1s level, for the metals too. A shift with the hole comes from the cost in total energy of taking an electron from one atom's O 1s, In 3d, Ga 2p or Zn 2p shell and out of the cell, while the valence electrons relax, without spin, and the atoms and the other core electrons are held. That cost less the 1s level's depth is set against its mean over eight O, or two atoms of that metal, drawn at random from the perfect cell, and the difference is added to the initial-state shift. A defect's cell is aligned with the perfect one on the levels of the half of the atoms that lie furthest from the defect. The atoms described are any hydroxyl's O, the nearest metal to any H on metal and, where electrons are trapped, the nearby metal or pair of metals whose spheres gain most s electrons in r²SCAN. Beside an H, those must also match the metals that hold the electrons in our DFT code. If that leaves no O or no metal, the most changed one is added, which is that within 4 Å whose 1s level the defect moves most, up or down. In, Ga and Zn count as bonded to O within 2.65, 2.35 and 2.5 Å, and to H within 2.45, 2.2 and 2.25, and H to O within 1.3.", "film's_making": "The film is modelled by 7 cubic, periodic and stoichiometric cells of 177 atoms, with no surface and no hydrogen of their own. A learned potential cooled each from a melt, at 30 K/ps from 1,900 to 700 K, at no pressure. Most compositions were cooled more slowly, but those like this one then tend to crystallise. 1 more of this film's cells was dropped for beginning to crystallise. r²SCAN relaxed the cells to zero pressure, though a cube keeps a shear stress of about 1 GPa, and aged them: it put a vacancy (neutral, and +2) or a proton at each O, or a hydride beside each metal atom, relaxed, undid that and relaxed again, and kept any form that was over 0.04 eV lower with no O–O or metal–metal bond. A wider search can still find lower ones. A sputtered or ALD film isn't made so, and its structure may differ.", "known_errors": "An initial-state shift can have the wrong sign beside a defect: in our first 450 or so defects, r²SCAN's hole added 0.4 to 1.0 eV at a hydroxyl, and took 0.3 to 1.0 eV from a metal with trapped electrons, 0.2 ± 0.1 from a hydride's metal and 0.1 ± 0.2 from an O beside a vacancy. Beside a charged defect that was alone, with no free carriers, the shifts would be roughly 0.2 eV higher for each positive charge and lower for each negative one, which can be 100% of them, and that isn't added. The few drawn atoms leave the zero of the shifts with a hole unsure by about 0.04 eV, or 8% of a shift of 0.5 eV. In five defects' cells, a cutoff of 600 eV or four k-points moved r²SCAN's shifts by at most 0.01 eV, or 2% of their mean size. Between gases, such shifts were within about 5% of those of PySCF with all electrons, though each metal had only two or three gases. No larger cell was tried, and no second code has repeated a film.", "lab_check": "Against hydroxyls' measured O 1s shifts in eight crystalline hydroxides and oxyhydroxides, r²SCAN's were 14% (0.16 eV) off on average, mostly too small, which passes our bar of 25%. LAK's and HSE06's were 12% off. In amorphous InGaZnO₄, ZnGa₂O₄ and ZnAl₂O₄, seven separations of O 1s from a metal's line, less the same in that metal's own oxide, were 92% (0.23 eV) off in r²SCAN, which misses that bar, though the sources themselves scatter by 0.1 to 0.3 eV. The shifts of metal–metal bonds in GaSe and InSe had the right sign and were 33% too small, but are too few for a test. No shift at a vacancy or a hydride was checked.", "series": "XPS shifts: single H atoms in oxygen vacancies in amorphous In–Ga–Zn oxide (In:Ga:Zn = 10:1:1)", "cell": {"name": "cell 6, site 133", "atoms_with_no_defect": "In60 Ga6 Zn6 O105", "side_Å": 13.31, "film's_density_g/cm³": 6.57}, "charge": "+1", "hydrogen_is": "H on metal", "metals_about_the_vacant_site_in_the_perfect_film": "In4", "atoms_within_4_Å_of_the_defect_or_described_below,_by_their_numbers_in_this_cell,_xyz_in_Å": "the vacant site: 0.23 0.11 -0.35; H 176: 0.00 0.00 0.00; In 36: 0.44 -1.87 0.30; In 25: -1.68 0.81 -0.80; In 8: 0.75 2.11 0.98; O 81: 0.91 -1.85 -1.77; O 130: -0.57 1.33 -2.50; O 101: -0.29 -1.60 2.28; In 2: 0.95 -0.23 -3.14; O 164: -0.55 1.44 2.49; O 74: 1.64 2.68 -0.78; O 139: -2.86 0.12 0.80; O 157: -1.21 2.73 0.10; O 114: -2.60 -0.79 -1.80; O 158: 2.22 1.17 2.19; In 58: -1.92 -0.39 2.74; O 103: 2.47 -2.11 0.91; Zn 67: 3.06 -0.56 1.97; In 7: 0.84 3.05 -2.68", "atoms": [{"line": "O 1s of atom 81", "is": "the most changed O within 4 Å", "neighbours_(and_how_many_O_each_metal_has)": "In at 2.12 Å (5 O), In at 2.12 Å (4 O), In at 2.16 Å (5 O)", "from_the_defect_Å": 2.52, "in_the_perfect_film": "In at 2.16 Å (6 O), In at 2.17 Å (5 O), In at 2.20 Å (5 O), In at 2.58 Å (6 O)", "moved_from_there_Å": 0.42, "initial-state_shift_in_r²SCAN_eV": 0.37, "of_which_the_change_from_the_perfect_film_eV": 0.23, "shift_with_the_hole_eV": {"r²SCAN": 0.19, "LAK": 0.22, "HSE06": 0.19}}, {"line": "In 3d of atom 36", "is": "the nearest metal to an H on metal", "neighbours": "O at 2.12, 2.13, 2.13 and 2.15 Å; H at 1.95 Å; nearest metal In at 3.33 Å", "from_the_defect_Å": 1.95, "in_the_perfect_film": "O at 2.09, 2.13, 2.15, 2.17 and 2.20 Å; nearest metal In at 3.32 Å", "moved_from_there_Å": 0.04, "initial-state_shift_in_r²SCAN_eV": 0.59, "of_which_the_change_from_the_perfect_film_eV": 0.4, "shift_with_the_hole_eV": {"r²SCAN": 0.44, "LAK": 0.42, "HSE06": 0.48}}], "other_atoms_within_4_Å": {"columns": "the atom (and its neighbours), its distance from the defect in Å, its initial-state shift in r²SCAN, and the change in that from the perfect film, in eV", "rows": ["In 25 (4 O and 1 H, was 5 O) 2.02 0.52 0.52", "In 8 (5 O, was 6 O) 2.45 0.04 0.38", "O 130 (In4) 2.60 0.33 0.23", "O 101 (In3) 2.80 0.01 0.13", "In 2 (5 O, was 6 O) 2.90 0.14 -0.26", "O 164 (In4) 2.93 -0.34 0.14", "O 74 (In3) 2.96 -0.05 0.22", "O 139 (In4) 2.97 0.01 0.07", "O 157 (In4) 2.99 0.26 0.21", "O 114 (In3) 3.26 -0.10 0.07", "O 158 (In2Zn2) 3.33 0.03 0.05", "In 58 (6 O) 3.37 -0.33 0.04", "O 103 (In3Zn) 3.38 0.44 0.15", "Zn 67 (4 O) 3.68 0.04 0.04", "In 7 (6 O) 3.80 -0.06 0.07"]}, "initial-state_shifts_in_r²SCAN_of_the_cell's_104_O": {"mean_change_from_the_perfect_film_of_the_10_within_4_Å_eV": 0.15, "greatest_eV": {"here": 0.88, "at_the_same_sites_in_the_perfect_film": 0.9}, "number_over_+0.8_eV": {"here": 1, "at_the_same_sites_in_the_perfect_film": 1}}, "rough_addition_to_the_shifts_beside_the_defect_if_it_were_alone,_with_no_background_or_free_carriers,_as_a_point_charge_in_the_film's_calculated_static_permittivity_eV": 0.17, "mean_seconds_for_one_hole_on_16_vCPUs,_with_the_last_two_starting_from_r²SCAN's_orbitals": {"the start in PBEsol": 303, "r²SCAN": 514, "LAK": 665, "HSE06": 3278}, "run_times": ["r²SCAN ground state, with core levels and field gradients, in VASP, 2 runs (177 atoms): 494 to 793 s each on 16 vCPUs (AMD EPYC, Intel Xeon).", "single points with a core hole in r²SCAN, then LAK, then HSE06, in VASP, 2 runs (177 atoms): 4,697 to 4,828 s each on 16 vCPUs (AMD EPYC, Intel Xeon).", "LAK ground state, with core levels and field gradients, in VASP (177 atoms): 886 s on 16 vCPUs (AMD EPYC).", "HSE06 ground state, with core levels and field gradients, in VASP (177 atoms): 3,727 s on 16 vCPUs (AMD EPYC)."]}